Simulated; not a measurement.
{"fragment": "cyclo[CH2CH2CH2CH2CH2CH]", "formula": "C6H11", "face": "Mo₅Si₃(110)", "about": "Part of a network of reactions for the thermal atomic layer deposition of Mo5Si3 on itself. The slab was cut from the crystal at rev-vdW-DF2's lattice (a = 9.661, c = 4.905 Å), and is 6.8 Å thick, with its lowest 39% of atoms held and Si outermost. In rev-vdW-DF2 it had the lowest surface energy of 18 endings of 3 low-index faces that aren't polar, each in its smallest cell, at chemical potentials midway between those of the film's equilibria with its two neighbouring solids. In rev-vdW-DF2's tests of this slab with Cl, CO and an adatom, a finer k-mesh than the energies' moved an energy of adsorption by up to 0.01 eV (0.7%), a wider cell (where the site was the same) by 0.010 eV (0.5%), and more held layers by 0.11 eV (5.8%), where the percentages are of those energies' mean size.", "method": "Plane-wave PAW DFT. rev-vdW-DF2 made the structures and vibrations, from starts that learned potentials proposed, and r²SCAN+rVV10, optB88-vdW and RPBE are single points on those structures. optB88-vdW is close kin to rev-vdW-DF2, so their agreement shows little, and RPBE has no dispersion, so it binds large fragments too weakly. A star marks what is adsorbed. Each fragment is alone in its cell on a clean face, where a film that grows is crowded and rough. Energies are electronic, with no zero-point energy unless they say so. The slab is Mo30Si24, with its lowest 21 atoms held, in a cell of 1.01 nm² by 25 Å, with a dipole correction. Its k-mesh is 2×2 shifted for structures and 3×3 for energies, which are extrapolated from a Gaussian smearing of 0.2 eV. Each energy had a search for lower electronic states. rev-vdW-DF2's also tested for a magnet, and the other methods have spin only where it found one. Free molecules and solids were relaxed in rev-vdW-DF2 too, in cells and meshes of their own, and each method has one cutoff for them and the slab. Atoms count as bonded within 1.22 times the sum of their covalent radii plus 0.1 Å, and hollows of different stacking aren't told apart. Wavenumbers are with the slab held still, so by the reduced mass the stretch of a bond to one of its atoms is too low, by up to about half where that atom is much the lighter.", "search": "The learned potential PET-MAD relaxed 112 starts, which were made by docking it at random sites. It then tried 96 changes to the lowest. Another learned potential relaxed 144 more starts. DFT relaxed 5 of the proposed structures.", "known_errors": ["Against 9 binding energies of H, O and small molecules on Ru, Rh and Ir, derived from measurements, the mean absolute error was 0.33 eV (29% of the mean size) in rev-vdW-DF2, 0.49 (43%) in r²SCAN+rVV10, 0.33 (29%) in optB88-vdW and 0.29 (25%) in RPBE. In rev-vdW-DF2, all of them were too strong. RPBE's error is mostly that of NH₃ and two alkanes, which it binds too weakly or not at all. In rev-vdW-DF2, 7 differences between them of over 0.2 eV (0.61 on average) were 25% off, and 100% had the right sign. So rev-vdW-DF2 missed our pass mark (0.2 eV and 25%, with differences under 50% off and 85% right in sign). Trends between faces are barely tested. No measured case had a halogen, a precursor or a large ligand, or was on Mo or a compound.", "A random 75 early fragments were searched again, about three times as hard and from another seed. In rev-vdW-DF2 that found a state over 0.1 eV lower (3% of a mean formation energy) in 6 of them, by at most 0.8 eV. The larger ones among them had had about 50 to 65 starts on PET-MAD, where later ones have 112."], "first_starts_that_became_something_else_on_PET-MAD": {"cyclo[CH2CH2CH2CH2CHCH]* + H*": 2}, "formation_energy_eV": {"reaction": "6 CH4(g) → cyclo[CH2CH2CH2CH2CH2CH]* + 6.5 H2(g)", "rev-vdW-DF2": 3.68, "r²SCAN+rVV10": 4.2, "optB88-vdW": 3.63, "RPBE": 5.3, "range": "1.67 eV, 40% of their mean size (0.57 eV without RPBE)", "signs": "agree"}, "in_rev-vdW-DF2": {"bonded": "C to 1 Si", "bonds_to_the_slab_Å": {"C1–Si(s)": [1.94]}, "own_bonds_Å": {"C1–C3": 1.54, "C3–C6": 1.53, "C6–C9": 1.53, "C9–C12": 1.53, "C1–C15": 1.53, "C12–C15": 1.53}, "bader_charge_e": -0.57, "bader_charges_e": {"C1": -0.6, "C3": 0.04, "C6": 0.05, "C9": 0.05, "C12": 0.05, "C15": 0.04}, "work_function_eV": {"clean": 4.92, "with_it": 4.43}, "largest_move_of_a_slab_atom_Å": 0.13, "structure_Å": "C1 0.00 0.00 2.06; H2 0.90 -0.62 2.28; C3 -1.22 -0.74 2.62; H4 -1.32 -1.74 2.15; H5 -2.14 -0.18 2.35; C6 -1.14 -0.89 4.14; H7 -2.05 -1.38 4.52; H8 -0.29 -1.55 4.40; C9 -0.94 0.47 4.83; H10 -0.86 0.34 5.92; H11 -1.84 1.10 4.65; C12 0.29 1.19 4.27; H13 0.40 2.18 4.75; H14 1.20 0.61 4.52; C15 0.19 1.36 2.75; H16 1.09 1.87 2.36; H17 -0.67 2.02 2.51; Si(s) -0.04 0.05 0.12"}, "run_times": ["a search for a fragment's poses with the learned potential PET-MAD (71 atoms): 522 s on 16 vCPUs (AMD EPYC).", "relaxations with a learned potential, and not DFT (71 atoms): 25 s on one shared H100.", "rev-vdW-DF2 relaxation of a slab, 6 runs (54 to 71 atoms): 20 to 292 s each on 16 vCPUs (AMD EPYC, Intel Xeon).", "rev-vdW-DF2 single point on a slab, with a search for lower electronic states, 3 runs (54 to 71 atoms): 17 to 239 s each on 16 vCPUs (AMD EPYC, Intel Xeon).", "r²SCAN+rVV10 single point on a slab, with a search for lower electronic states, 2 runs (54 to 71 atoms): 51 to 193 s each on 16 vCPUs (AMD EPYC).", "optB88-vdW single point on a slab, with a search for lower electronic states, 2 runs (54 to 71 atoms): 37 to 41 s each on 16 vCPUs (AMD EPYC, Intel Xeon).", "RPBE single point on a slab, with a search for lower electronic states, 2 runs (54 to 71 atoms): 41 to 43 s each on 16 vCPUs (Intel Xeon).", "rev-vdW-DF2 force constants of an adsorbate by finite differences in the DFT code, 3 runs (71 atoms): 330 to 703 s each on 16 vCPUs (AMD EPYC, Intel Xeon)."]}